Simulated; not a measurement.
{"material": "In₂Se₃-oct on HfNCl", "family": "stacked monolayers of unlike semiconductors", "design": {"first": "HfNCl", "second": "In2Se3-oct"}, "what": "The band offsets of one monolayer on another. The barrier for an electron is the second sheet's conduction edge less the first's, and for a hole the first's valence edge less the second's. Where a sheet's two faces are of different elements, the one named last faces the other sheet. A polar sheet's free structure may be given either way up. No sheet's stability was tested. Structures are Cartesian, in Å.", "method": "Each free sheet is relaxed in r²SCAN+rVV10 within its structure type, after a rough relaxation in PBEsol. Its band edges against the vacuum are HSE06's, with r²SCAN's shift by spin–orbit coupling. A slightly strained common cell, relaxed in r²SCAN+rVV10, adds the dipole that joining makes. It stands for a twisted or incommensurate stack, on which the spacing and binding depend. The sheets' mixing of states and screening of each other are left out, as are excitons, and an alloy is one ordered cell. All is in VASP, without spin polarisation.", "check_against_measurements": {"summary": "No barrier for electrons was scored against a measurement in this family. Five between dichalcogenides of Mo, W or Pt were missed by 0.07 eV on average (Baranowski 2017, Li 2021, Catanzaro 2023, Zhao 2024, Zhang 2025). The one that was found for another sheet, from MoS₂ into BN, is converted from two measurements for holes that disagree (Xing 2020, Huberich 2026), and the calculation is 1.3 eV under their mean. The barrier for holes failed its check, mostly through doubtful measurements that it missed by up to 2.8 eV, as from WSe₂ into SnS₂ (Zribi 2019). It was 0.4 to 0.5 eV too small into BN from three dichalcogenides (Ulstrup 2019, Sushko 2020, Magorrian 2022), and 0.4 too large from MoSe₂ into PbI₂ (Xiao 2020). From WS₂ into GaS it is 0.97 eV, against 0.58 for stoichiometric GaS and 0.92 for a sulphur-poor film (Lu 2021). The least change below is a guess from those misses. No binding energy was checked.", "properties": {"barrier for electrons": {"bar": "unchecked", "least_change_taken_as_resolved": "0.6 eV"}}, "failed": {"barrier for holes": "an error in a change of 1.12 eV, against a bar of 0.35 and 1.07 for predicting no change, mostly through three doubtful measurements among nine"}}, "caution": "Some of these results are doubtful; see the notes after them.", "first": {"name": "HfNCl", "formula": "HfNCl", "structure_type": "like β-ZrNCl", "edges_against_the_facing_vacuum_eV": {"r2SCAN": {"valence": -6.909, "conduction": -4.247}, "HSE06": {"valence": -7.413, "conduction": -4.01}, "HSE06_with_spin_orbit_shift": {"valence": -7.421, "conduction": -4.048}}, "edges_in_this_cell's_zone": ["0.06 Å⁻¹ from Γ", "K"], "gap_eV": 3.373, "least_direct_gap_eV": 3.602, "vacuum_rise_from_far_to_facing_side_eV": -0.0, "before_relaxing": {"symbols": ["Cl", "Hf", "N", "N", "Hf", "Cl"], "cell": [[3.62, 0.0, 0.0], [-1.81, 3.135012, 0.0], [0.0, 0.0, 20.081532]], "positions": [[1.81, 1.045004, 7.0], [0.0, 0.0, 8.740766], [-0.0, 2.090008, 9.190766], [0.0, 0.0, 10.890766], [-0.0, 2.090008, 11.340766], [1.81, 1.045004, 13.081532]]}, "relaxed": {"symbols": ["Cl", "Hf", "N", "N", "Hf", "Cl"], "cell": [[3.563949, 0.0, 0.0], [-1.781974, 3.08647, 0.0], [0.0, 0.0, 20.210818]], "positions": [[1.781974, 1.028823, 7.0], [0.0, -0.0, 8.801975], [0.0, 2.057647, 9.250031], [0.0, -0.0, 10.960787], [0.0, 2.057647, 11.408844], [1.781974, 1.028823, 13.210818]]}}, "second": {"name": "In2Se3-oct", "formula": "In2Se3", "structure_type": "the polar α form, whose octahedral In is nearer the other sheet for oct, and whose tetrahedral In for tet", "edges_against_the_facing_vacuum_eV": {"r2SCAN": {"valence": -6.705, "conduction": -5.499}, "HSE06": {"valence": -6.989, "conduction": -5.432}, "HSE06_with_spin_orbit_shift": {"valence": -6.934, "conduction": -5.43}}, "edges_in_this_cell's_zone": ["Γ", "Γ"], "gap_eV": 1.504, "least_direct_gap_eV": 1.504, "vacuum_rise_from_far_to_facing_side_eV": 1.433, "before_relaxing": {"symbols": ["Se", "In", "Se", "In", "Se"], "cell": [[4.0348, 0.0, 0.0], [-2.0174, 3.494239, 0.0], [0.0, 0.0, 20.217328]], "positions": [[0.0, 0.0, 7.0], [0.0, 2.329493, 8.199109], [0.0, 2.329493, 10.819109], [2.0174, 1.164746, 12.018218], [0.0, 0.0, 13.217328]]}, "relaxed": {"symbols": ["Se", "In", "Se", "In", "Se"], "cell": [[4.032916, 0.0, 0.0], [-2.016458, 3.492607, 0.0], [0.0, 0.0, 20.744168]], "positions": [[0.0, 0.0, 7.0], [-0.0, 2.328405, 8.237844], [-0.0, 2.328405, 10.748834], [2.016458, 1.164202, 12.42927], [0.0, 0.0, 13.744168]]}}, "alignment": "type I, with both carriers lowest in In₂Se₃-oct", "barriers_from_first_into_second_eV": {"electron": -1.292, "hole": -0.576}, "stack": {"principal_strains": [[-0.01, -0.01], [0.0103, 0.0103]], "spacing_A": 3.454, "rigid_binding_meV_per_A2": 12.17, "rise_of_second_sheet_by_the_dipole_eV": 0.089, "before_relaxing": {"symbols": ["Cl", "Hf", "N", "N", "Hf", "Cl", "Cl", "Hf", "N", "N", "Hf", "Cl", "Cl", "Hf", "N", "N", "Hf", "Cl", "Cl", "Hf", "N", "N", "Hf", "Cl", "Se", "In", "Se", "In", "Se", "Se", "In", "Se", "In", "Se", "Se", "In", "Se", "In", "Se"], "cell": [[7.056917, 0.0, 0.0], [-3.528458, 6.111469, 0.0], [0.0, 0.0, 30.230986]], "positions": [[1.764229, 1.018578, 7.0], [0.0, 0.0, 8.801975], [0.0, 2.037157, 9.250031], [0.0, 0.0, 10.960787], [0.0, 2.037157, 11.408844], [1.764229, 1.018578, 13.210818], [0.0, 4.074312, 7.0], [-1.764229, 3.055734, 8.801975], [-1.764229, 5.092891, 9.250031], [-1.764229, 3.055734, 10.960787], [-1.764229, 5.092891, 11.408844], [0.0, 4.074312, 13.210818], [5.292687, 1.018578, 7.0], [3.528459, 0.0, 8.801975], [3.528459, 2.037157, 9.250031], [3.528459, 0.0, 10.960787], [3.528459, 2.037157, 11.408844], [5.292687, 1.018578, 13.210818], [3.528459, 4.074312, 7.0], [1.76423, 3.055734, 8.801975], [1.76423, 5.092891, 9.250031], [1.76423, 3.055734, 10.960787], [1.76423, 5.092891, 11.408844], [3.528459, 4.074312, 13.210818], [0.310001, 4.244313, 23.230986], [1.486153, 2.207156, 21.993142], [1.486153, 2.207156, 19.482152], [-0.866153, 2.207157, 17.801716], [0.310001, 4.244313, 16.486818], [3.838459, 2.207156, 23.230986], [5.014612, 0.17, 21.993142], [5.014612, 0.17, 19.482152], [2.662306, 0.17, 17.801716], [3.838459, 2.207156, 16.486818], [0.31, 0.17, 23.230986], [-2.042305, 4.244312, 21.993142], [-2.042305, 4.244312, 19.482152], [2.662306, 4.244313, 17.801716], [0.31, 0.17, 16.486818]]}, "relaxed": {"symbols": ["Cl", "Hf", "N", "N", "Hf", "Cl", "Cl", "Hf", "N", "N", "Hf", "Cl", "Cl", "Hf", "N", "N", "Hf", "Cl", "Cl", "Hf", "N", "N", "Hf", "Cl", "Se", "In", "Se", "In", "Se", "Se", "In", "Se", "In", "Se", "Se", "In", "Se", "In", "Se"], "cell": [[7.056917, 0.0, 0.0], [-3.528458, 6.111469, 0.0], [0.0, 0.0, 30.42915]], "positions": [[1.764016, 1.018565, 7.000072], [6.4e-05, 0.000137, 8.816343], [-0.000156, 2.037439, 9.276385], [0.000243, 0.000226, 10.991116], [-0.00028, 2.037503, 11.454018], [1.769705, 1.021667, 13.271815], [2.1e-05, 4.074432, 7.0], [5.291979, 3.055411, 8.816156], [-1.764163, 5.092803, 9.276465], [5.290644, 3.054672, 10.989953], [-1.764123, 5.092665, 11.45404], [-0.007643, 4.070372, 13.246052], [5.292727, 1.018619, 7.000089], [3.528448, 0.000533, 8.816145], [3.527991, 2.037032, 9.276041], [3.528651, 0.001252, 10.990138], [3.528052, 2.037011, 11.457494], [5.293823, 1.015796, 13.273345], [3.52844, 4.074486, 7.00008], [1.764609, 3.055695, 8.81619], [1.764392, 5.093111, 9.276519], [1.765293, 3.055436, 10.990193], [1.764311, 5.093052, 11.454415], [3.526199, 4.076656, 13.273515], [0.310262, 4.244629, 23.428122], [1.485643, 2.207048, 22.20955], [1.486841, 2.206316, 19.693493], [-0.866703, 2.20498, 18.017954], [0.313999, 4.246367, 16.733628], [3.83857, 2.207429, 23.42801], [5.01597, 0.169767, 22.209653], [5.015503, 0.169734, 19.693969], [2.659739, 0.171169, 18.017914], [3.837399, 2.207237, 16.714151], [0.309987, 0.16971, 23.42915], [-2.042131, 4.245253, 22.209869], [-2.041928, 4.243223, 19.693097], [2.66619, 4.245169, 18.018425], [0.30814, 0.169432, 16.713655]]}}, "notes_on_the_results": {"warnings": ["One barrier is too near zero for this method to settle the type of alignment."]}, "run_times": ["r²SCAN+rVV10 relaxation of a free sheet in VASP, on 9×9 k-points (6 atoms): 499 s on 16 vCPUs (AMD EPYC).", "r²SCAN and HSE06 bands of a free sheet in VASP, on 18×18 k-points (6 atoms): 1,221 s on 16 vCPUs (AMD EPYC).", "r²SCAN bands of a free sheet with spin–orbit coupling in VASP, on 36×36 k-points (6 atoms): 380 s on 16 vCPUs (AMD EPYC).", "r²SCAN+rVV10 relaxation of a free sheet in VASP, on 8×8 k-points (5 atoms): 721 s on 16 vCPUs (AMD EPYC).", "r²SCAN and HSE06 bands of a free sheet in VASP, on 12×12 k-points (5 atoms): 525 s on 16 vCPUs (Intel Xeon).", "r²SCAN bands of a free sheet with spin–orbit coupling in VASP, on 24×24 k-points (5 atoms): 746 s on 16 vCPUs (AMD EPYC).", "r²SCAN+rVV10 search for the stack's spacing in VASP, on 3×3 k-points (39 atoms): 1,414 s on 16 vCPUs (Intel Xeon).", "r²SCAN+rVV10 relaxation of the stack in VASP, on 3×3 k-points (39 atoms): 1,113 s on 16 vCPUs (AMD EPYC).", "r²SCAN+rVV10 energy and dipole of the stack in VASP, on 3×3 k-points (39 atoms): 324 s on 16 vCPUs (AMD EPYC).", "r²SCAN+rVV10 energy and dipole of the stack's lower sheet in VASP, on 3×3 k-points (24 atoms): 313 s on 16 vCPUs (AMD EPYC).", "r²SCAN+rVV10 energy and dipole of the stack's upper sheet in VASP, on 3×3 k-points (15 atoms): 351 s on 16 vCPUs (Intel Xeon)."]}